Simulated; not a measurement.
{"formula": "CsCuZrS3", "space_group": "Cmcm", "property": "relaxed structure and ground state", "method": {"name": "r²SCAN+rVV10", "program": "dft", "in_general": "The crystal is relaxed with density functional theory in a plane-wave PAW code, using r²SCAN+rVV10, with spin. That is r²SCAN, a meta-GGA functional, with the nonlocal rVV10 term for dispersion forces. DFT starts from a learned potential's guess (PET-MAD or PET-OMat) where that lies near the starting structure, and from the starting structure too where the guess goes far. A few collinear magnetic orders are tried wherever a moment survives, and the relaxation keeps the starting symmetry unless such an order lowers it. All this is at 0 K, for perfectly ordered crystals, without zero-point energy, spin–orbit coupling or a Hubbard U."}, "values": {"volume_Å3_per_atom": 23.58, "density_g_per_cm3": 4.51, "formation_energy_eV_per_atom": -1.522, "cohesive_energy_eV_per_atom": 4.88, "band_gap_eV": 0.84, "least_direct_gap_eV": 0.84, "magnetic_order": "none"}, "structure": {"cell": {"a": 3.765, "b": 15.307, "c": 9.818}, "sites": [["Cs", "4c", 0, 0.2581, 0.25], ["Cu", "4c", 0, 0.5347, 0.25], ["Zr", "4a", 0, 0, 0], ["S", "4c", 0, 0.9455, 0.25], ["S", "8f", 0, 0.3881, 0.5516]], "relaxed_in": "r²SCAN+rVV10", "starting_structure": "a calculated one from the Alexandria database", "before_relaxation": {"space_group": "Cmcm", "cell": {"a": 3.808, "b": 15.649, "c": 9.885}, "sites": [["Cs", "4c", 0, 0.2571, 0.25], ["Cu", "4c", 0, 0.532, 0.25], ["Zr", "4a", 0, 0, 0], ["S", "4c", 0, 0.9441, 0.25], ["S", "8f", 0, 0.3905, 0.5526]]}}, "notes_on_the_results": {"notes": ["Relaxed CsCuZrS₃: space group Cmcm, 12 atoms in the primitive cell, 23.58 Å³ per atom, 4.51 g/cm³", "Neighbours: Cs has 8 S (2 at 3.43, 4 at 3.51 and 2 at 3.57 Å). Cu has 4 S (2 at 2.28 and 2 at 2.33 Å) and 4 Zr at 3.14 Å [CuS₄ tetrahedron, angles 108 to 118°]. Zr has 6 S at 2.59 Å and 4 Cu at 3.14 Å [ZrS₆ octahedron, angles 87 to 93°]. S1 has 2 Cu at 2.33 Å (108° apart), 2 Zr at 2.59 Å and 2 Cs at 3.43 Å. S2 has 1 Cu at 2.28 Å, 2 Zr at 2.59 Å and 3 Cs (2 at 3.51 and 1 at 3.57 Å). The shortest Cs–Cs distance is 3.77 Å, Cu–Cu 3.77 Å, Zr–Zr 3.77 Å and Cs–Cu 3.90 Å.", "Formation energy: −1.522 eV per atom, from bcc Cs (space group Im-3m), fcc Cu (space group Fm-3m), ω-Zr (space group P6/mmm, lower in r²SCAN+rVV10 than its usual form) and orthorhombic S₈ (space group Fddd).", "Magnetism: no moments survive from a start with parallel spins.", "Band gap (r²SCAN+rVV10): 0.84 eV, direct, at Γ."]}, "run_times": {"this_calculation": ["The learned potential PET-MAD, first guess at the structure, which DFT may not use (12 atoms): 10 s on 4 vCPUs (Intel Xeon).", "r²SCAN+rVV10 single point, 3 runs (12 atoms): from 10 s (48 k-points, spin-polarised) to 17 s (160 k-points) on 4 vCPUs, summing to 42 s.", "r²SCAN+rVV10 relaxation (12 atoms, 81 k-points, 5 steps): 7 s on 16 vCPUs (AMD EPYC).", "r²SCAN+rVV10 single point with band energies, 2 runs (12 atoms, 80 k-points): 9 s (bands at 4 k-points) and 31 s (bands at 118 k-points) on 4 vCPUs.", "Together these used 8.0 vCPU-minutes."]}}